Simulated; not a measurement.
{"series": "Permittivity and gap: perovskite ATiO₃ with 1 Na for A and 1 Ta for Ti in 8 formula units, with its cations in a quasi-random order, stress-free", "what_changes": "A", "about": "These values are gathered from the members' own records, and the series may have further members that aren't given here. A pair of members is compared in the methods that have both. The methods disagree on it if two put it in opposite orders, each by more than any stated margin, and it's otherwise too close to tell if one is within that margin. Signs are counted likewise. A percentage is null where the mean size is within the margin. Agreement between methods doesn't show that they're right.", "quantities": [{"quantity": "1000 over the mean static permittivity", "methods_and_checks": [{"for": ["Ba"], "about": "DFT in VASP at 0 K, in small ordered cells, from structures that the learned potential PET-MAD proposed. Each functional has its own relaxations. A ferroelectric cell's permittivity is that of one frozen domain. So a dopant or strain that makes it more polar can lower it here, and yet raise it at room temperature, by bringing the Curie point nearer. No such permittivity has a check against measurements. Of the checks against measurements that bear on such cells, r²SCAN+rVV10 passed 2 and missed 3, as the members' records say. It missed the check of changes with doping and alloying. A doped cell is one arrangement in one shape of cell, either of which can decide the sign of a change."}, {"for": ["Ca"], "about": "DFT in VASP at 0 K, in small ordered cells, from structures that the learned potential PET-MAD proposed. Each functional has its own relaxations. A ferroelectric cell's permittivity is that of one frozen domain. So a dopant or strain that makes it more polar can lower it here, and yet raise it at room temperature, by bringing the Curie point nearer. No such permittivity has a check against measurements. Of the checks against measurements that bear on such cells, r²SCAN+rVV10 passed 2 and missed 3, as the members' records say. It missed the check of changes with doping and alloying. A doped cell is one arrangement in one shape of cell, either of which can decide the sign of a change. Undoped CaTiO₃'s permittivity in r²SCAN+rVV10 is about 290 to 590 along its axes, against a measured 170 at room temperature (quoted by Železný and others)."}, {"for": ["Sr"], "about": "DFT in VASP at 0 K, in small ordered cells, from structures that the learned potential PET-MAD proposed. Each functional has its own relaxations. A ferroelectric cell's permittivity is that of one frozen domain. So a dopant or strain that makes it more polar can lower it here, and yet raise it at room temperature, by bringing the Curie point nearer. No such permittivity has a check against measurements. Of the checks against measurements that bear on such cells, r²SCAN+rVV10 passed 2 and missed 3, as the members' records say. It missed the check of changes with doping and alloying. A doped cell is one arrangement in one shape of cell, either of which can decide the sign of a change. Undoped SrTiO₃ is slightly ferroelectric here in r²SCAN+rVV10 and PBEsol, but not in the LDA, so a change that undoes this can raise its permittivity. The real crystal isn't polar even when cold, because of its ions' quantum motion, which is left out here."}], "members": [{"member": "Ba", "note": "By formal charges, its ions' shifts give a polarisation in µC/cm² of 21.2 in r²SCAN+rVV10, 20.9 in PBEsol and 17.3 in the LDA. Its own record lists a doubt.", "r²SCAN+rVV10": 18.1, "PBEsol": 16.8, "LDA": 13.2}, {"member": "Ca", "note": "Its own record lists a doubt.", "LDA": 6.3}, {"member": "Sr", "note": "By formal charges, its ions' shifts give a polarisation in µC/cm² of 13.3 in r²SCAN+rVV10, 14.6 in PBEsol and 10.3 in the LDA. Its own record lists a doubt.", "r²SCAN+rVV10": 7.4, "PBEsol": 7.4, "LDA": 5.0}]}, {"quantity": "the permittivity between fields of ±1 MV/cm along the most polarisable axis", "methods_and_checks": ["DFT in VASP at 0 K, in small ordered cells, from structures that the learned potential PET-MAD proposed. Each functional has its own relaxations. Of the checks against measurements that bear on such cells, r²SCAN+rVV10 passed none and missed 1, as the members' records say. A doped cell is one arrangement in one shape of cell, either of which can decide the sign of a change."], "members": [{"member": "Ba", "note": "The field switches it in the LDA. Its own record lists a doubt.", "r²SCAN+rVV10": 58.7, "PBEsol": 68.0, "LDA": 240.0}, {"member": "Ca", "note": "The field switches it in PBEsol. Its own record lists a doubt.", "LDA": 132.0}, {"member": "Sr", "note": "The field switches it in every functional. Its own record lists a doubt.", "r²SCAN+rVV10": 218.0, "PBEsol": 236.0, "LDA": 204.0}]}, {"quantity": "the gap, in eV", "methods_and_checks": ["DFT in VASP at 0 K, in small ordered cells, from structures that the learned potential PET-MAD proposed. Each functional has its own relaxations, but for the hybrids and any G₀W₀, which are on the r²SCAN+rVV10 structures. Of the checks against measurements that bear on such cells, HSE06 passed 1 and missed none, as the members' records say. A doped cell is one arrangement in one shape of cell, either of which can decide the sign of a change."], "members": [{"member": "Ba", "note": "Its own record lists a doubt.", "r²SCAN+rVV10": 2.64, "PBEsol": 2.23, "LDA": 2.09, "HSE06": 3.74, "dielectric-dependent hybrid": 3.79}, {"member": "Ca", "note": "Its own record lists a doubt.", "r²SCAN+rVV10": 2.88, "PBEsol": 2.5, "LDA": 2.48, "HSE06": 4.05, "dielectric-dependent hybrid": 4.02}, {"member": "Sr", "note": "Its own record lists a doubt.", "r²SCAN+rVV10": 2.45, "PBEsol": 2.07, "LDA": 1.99, "HSE06": 3.55, "dielectric-dependent hybrid": 3.55}], "agreement": {"margin": 0.02, "all methods": {"on_each_member's_sign": {"agree": 3, "disagree": 0}, "on_each_pair's_order": {"agree": 3, "disagree": 0}}, "PBEsol against r²SCAN+rVV10": {"on_each_member's_sign": {"agree": 3, "disagree": 0}, "on_each_pair's_order": {"agree": 3, "disagree": 0}, "mean_difference": -0.39, "mean_absolute_difference_as_percent_of_the_mean_size": 14.7, "mean_absolute_difference_in_changes_between_members_as_percent_of_their_mean_size": 7.0}, "LDA against r²SCAN+rVV10": {"on_each_member's_sign": {"agree": 3, "disagree": 0}, "on_each_pair's_order": {"agree": 3, "disagree": 0}, "mean_difference": -0.47, "mean_absolute_difference_as_percent_of_the_mean_size": 17.7, "mean_absolute_difference_in_changes_between_members_as_percent_of_their_mean_size": 34.9}, "HSE06 against r²SCAN+rVV10": {"on_each_member's_sign": {"agree": 3, "disagree": 0}, "on_each_pair's_order": {"agree": 3, "disagree": 0}, "mean_difference": 1.12, "mean_absolute_difference_as_percent_of_the_mean_size": 42.3, "mean_absolute_difference_in_changes_between_members_as_percent_of_their_mean_size": 16.3}, "dielectric-dependent hybrid against r²SCAN+rVV10": {"on_each_member's_sign": {"agree": 3, "disagree": 0}, "on_each_pair's_order": {"agree": 3, "disagree": 0}, "mean_difference": 1.13, "mean_absolute_difference_as_percent_of_the_mean_size": 42.5, "mean_absolute_difference_in_changes_between_members_as_percent_of_their_mean_size": 11.6}}}]}